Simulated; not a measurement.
{"formula": "Cu2SeS", "space_group": "I-42d", "property": "relaxed structure and formation energy", "method": {"name": "r²SCAN", "program": "dft", "known_error": "On compounds other than oxides and halides in our tests, it missed measured formation enthalpies by 0.06 eV per atom and volumes by 1.6% on average. Its competing phases and elements may have used any of our builds. Put on one zero, their energies agreed within 0.13 meV per atom in nine of ten, but about one magnetic run in fifty ended in another state."}, "notes": ["A learned potential took the relaxation's first steps, and DFT finished it. No distortion of lower symmetry was looked for, except any that an order of spins or orbitals brings, so the crystal may be unstable against one.", "The hull is built from a list of measured and predicted phases of these elements, in the same method. Most of those were relaxed by a learned potential and then loosely by DFT, which in a few left the potential's cell as it was.", "In our tests the cohesive energies of 22 transition metals missed by 0.4 eV per atom on average, and a compound carries its elements' errors in proportion.", "The states at the Fermi level are averaged over about 0.1 eV.", "The formation energy is relative to fcc Cu, trigonal Se and orthorhombic S₈.", "Our list of phases has no other structure of this formula, so none was compared."], "values": {"formation_energy_eV_per_atom": -0.235, "energy_above_hull_meV_per_atom": 18, "cohesive_energy_eV_per_atom": 3.55, "band_gap_eV": 0.0, "states_at_fermi_level_per_eV_per_atom": 0.82, "unenhanced_sommerfeld_coefficient_mJ_per_K2_per_mol_of_atoms": 1.94, "density_g_per_cm3": 5.31, "volume_Å3_per_atom": 18.63, "magnetic_order": "none", "dimensions_of_bonding": 3, "is_polar": false, "nearest_neighbours_Å": {"Cu–S": 2.23, "Cu–Se": 2.37}, "neighbours": {"Cu": "2 S at 2.23 Å and 2 Se at 2.37 Å [CuS₂Se₂ tetrahedron, angles 105 to 115°]", "Se": "4 Cu at 2.37 Å", "S": "4 Cu at 2.23 Å"}, "shortest_distances_of_other_pairs_Å": {"Cu–Cu": 3.58}, "lowest_mixture_of_other_formulas": [{"formula": "Cu3Se2S", "space_group": "Cmcm", "share_of_atoms": 0.75, "formation_energy_eV_per_atom": -0.239, "structure_is_from": "OQMD"}, {"formula": "CuS", "space_group": "R-3m", "share_of_atoms": 0.25, "formation_energy_eV_per_atom": -0.293, "structure_is_from": "our own calculations"}], "energy_above_that_mixture_meV_per_atom": 18}, "structure": {"cell": {"a": 5.293, "c": 10.639}, "sites": [["Cu", "8d", 0.272, 0.25, 0.125], ["Se", "4a", 0, 0, 0], ["S", "4b", 0, 0, 0.5]], "relaxed_in": "r²SCAN", "before_relaxation": {"source": "a calculated one from the Alexandria database", "space_group": "I-42d", "cell": {"a": 5.365, "c": 10.657}, "sites": [["Cu", "8d", 0.2728, 0.25, 0.125], ["Se", "4a", 0, 0, 0], ["S", "4b", 0, 0, 0.5]]}}, "notes_on_the_results": {"notes": ["Through its 2 Se and 2 S, Cu shares corners with 12 Cu (Cu–S/Se–Cu 107 to 112°).", "The CuS in the mixture lies 8 meV per atom below a measured form, which is in space group P6_3/mmc (COD 9009723).", "The relaxed crystal is itself among the listed phases, one from Alexandria.", "No lower state came from starting with parallel or opposed spins."]}, "run_times": {"relaxation_and_ground_state": ["The learned potential PET-MAD, first guess at the structure, which DFT may not use (8 atoms): 20 s on 4 vCPUs (AMD EPYC).", "r²SCAN single point, 9 runs (8 atoms): from 9 s (256 k-points, light settings) to 30 s (245 k-points, spin-polarised, light settings) on 4 vCPUs (AMD EPYC), summing to 2.5 min.", "r²SCAN single point, 3 runs (16 atoms, 128 k-points, spin-polarised, light settings): 13 to 17 s each on 16 vCPUs (AMD EPYC), summing to 43 s.", "r²SCAN relaxation (8 atoms, 245 k-points, 4 steps): 17 s on 4 vCPUs (AMD EPYC).", "r²SCAN single point with band energies (8 atoms, 288 k-points, bands at 153 k-points): 32 s on 4 vCPUs (AMD EPYC).", "Together these used 26 vCPU-minutes."]}}